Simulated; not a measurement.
{"series": "The ions of TaX4, in the gas", "what_changes": "the ligand X", "about": "These values are gathered from the members' own records, and the series may have further members that aren't given here. A pair of members is compared in the methods that have both. The methods disagree on it if two put it in opposite orders, each by more than any stated margin, and it's otherwise too close to tell if one is within that margin. Signs are counted likewise. A percentage is null where the mean size is within the margin. Agreement between methods doesn't show that they're right.", "quantities": [{"quantity": "the vertical ionisation energy, in eV", "methods_and_checks": ["Single points in PySCF, in a triple-zeta basis with diffuse functions (quadruple zeta for CCSD(T)), on ωB97X-D3(BJ) structures, with a shared spin–orbit shift and, unless the value is vertical, zero-point energy. A member may never have been made. The check that follows covers only the members that are marked as within it. On 24 measured vertical ionisation energies of transition metals' compounds (d⁰ and d¹⁰ halides and oxides, metallocenes and two carbonyls), ωB97M-V is off by a mean of 0.22 eV (2.3%), which passes the limit of 5% that was set beforehand, as do its trends."], "members": [{"member": "TaH4 (X = H)", "ωB97M-V": 7.94, "PBE0-D3(BJ)": 7.91, "r²SCAN-D4": 7.9, "B2GP-PLYP-D3(BJ)": 7.85, "CCSD(T)": 7.84}, {"member": "TaMe4 (X = Me)", "note": "TaMe4 keeps 1 imaginary mode, of up to 132i cm⁻¹, which pushing the atoms that way didn't remove.", "ωB97M-V": 6.12, "PBE0-D3(BJ)": 6.02, "r²SCAN-D4": 5.95, "B2GP-PLYP-D3(BJ)": 6.0, "CCSD(T)": 6.09}, {"member": "TaCl4 (X = Cl)", "ωB97M-V": 7.76, "PBE0-D3(BJ)": 7.63, "r²SCAN-D4": 7.49, "B2GP-PLYP-D3(BJ)": 7.47, "CCSD(T)": 7.55}, {"member": "TaBr4 (X = Br)", "ωB97M-V": 7.38, "PBE0-D3(BJ)": 7.18, "r²SCAN-D4": 7.03, "B2GP-PLYP-D3(BJ)": 6.95, "CCSD(T)": 7.09}, {"member": "TaI4 (X = I)", "note": "ωB97M-V is 0.41 eV from CCSD(T) for this value, so the main value is unsure.", "ωB97M-V": 6.94, "PBE0-D3(BJ)": 6.67, "r²SCAN-D4": 6.53, "B2GP-PLYP-D3(BJ)": 6.35, "CCSD(T)": 6.53}, {"member": "Ta(NH2)4 (X = NH2, amido)", "ωB97M-V": 5.7, "PBE0-D3(BJ)": 5.65, "r²SCAN-D4": 5.51, "B2GP-PLYP-D3(BJ)": 5.55, "CCSD(T)": 5.63}, {"member": "Ta(NMe2)4 (X = NMe2, dimethylamido)", "ωB97M-V": 5.15, "PBE0-D3(BJ)": 5.04, "r²SCAN-D4": 4.93, "B2GP-PLYP-D3(BJ)": 4.86}, {"member": "Ta(OH)4 (X = OH, hydroxo)", "ωB97M-V": 6.92, "PBE0-D3(BJ)": 6.88, "r²SCAN-D4": 6.8, "B2GP-PLYP-D3(BJ)": 6.76, "CCSD(T)": 6.81}, {"member": "Ta(OMe)4 (X = OMe, methoxo)", "ωB97M-V": 6.56, "PBE0-D3(BJ)": 6.46, "r²SCAN-D4": 6.41, "B2GP-PLYP-D3(BJ)": 6.31}, {"member": "Ta(OEt)4 (X = OEt, ethoxo)", "ωB97M-V": 6.24, "PBE0-D3(BJ)": 6.13, "r²SCAN-D4": 6.08, "B2GP-PLYP-D3(BJ)": 5.98}, {"member": "Ta(SH)4 (X = SH, sulfanyl)", "ωB97M-V": 7.42, "PBE0-D3(BJ)": 7.34, "r²SCAN-D4": 7.22, "B2GP-PLYP-D3(BJ)": 7.17, "CCSD(T)": 7.27}], "agreement": {"margin": 0.05, "all methods": {"on_each_member's_sign": {"agree": 11, "disagree": 0}, "on_each_pair's_order": {"agree": 51, "disagree": 0, "too_close_to_tell": 4}}, "PBE0-D3(BJ) against ωB97M-V": {"on_each_member's_sign": {"agree": 11, "disagree": 0}, "on_each_pair's_order": {"agree": 53, "disagree": 0, "too_close_to_tell": 2}, "mean_difference": -0.111, "mean_absolute_difference_as_percent_of_the_mean_size": 1.6, "mean_absolute_difference_in_changes_between_members_as_percent_of_their_mean_size": 7.5}, "r²SCAN-D4 against ωB97M-V": {"on_each_member's_sign": {"agree": 11, "disagree": 0}, "on_each_pair's_order": {"agree": 53, "disagree": 0, "too_close_to_tell": 2}, "mean_difference": -0.207, "mean_absolute_difference_as_percent_of_the_mean_size": 3.1, "mean_absolute_difference_in_changes_between_members_as_percent_of_their_mean_size": 11.4}, "B2GP-PLYP-D3(BJ) against ωB97M-V": {"on_each_member's_sign": {"agree": 11, "disagree": 0}, "on_each_pair's_order": {"agree": 51, "disagree": 0, "too_close_to_tell": 4}, "mean_difference": -0.262, "mean_absolute_difference_as_percent_of_the_mean_size": 3.9, "mean_absolute_difference_in_changes_between_members_as_percent_of_their_mean_size": 15.4}, "CCSD(T) against ωB97M-V": {"on_each_member's_sign": {"agree": 8, "disagree": 0}, "on_each_pair's_order": {"agree": 26, "disagree": 0, "too_close_to_tell": 2}, "mean_difference": -0.171, "mean_absolute_difference_as_percent_of_the_mean_size": 2.4, "mean_absolute_difference_in_changes_between_members_as_percent_of_their_mean_size": 16.0}}}, {"quantity": "the adiabatic ionisation energy, in eV", "methods_and_checks": ["Single points in PySCF, in a triple-zeta basis with diffuse functions (quadruple zeta for CCSD(T)), on ωB97X-D3(BJ) structures, with a shared spin–orbit shift and, unless the value is vertical, zero-point energy. A member may never have been made. Each ion has the lowest form that any start reached. Other isomers weren't searched for, and may lie lower. The check that follows covers only the members that are marked as within it. On 23 measured adiabatic ionisation energies of transition metals' compounds (small oxides, carbonyls, Cp compounds and three monofluorides), ωB97M-V is off by a mean of 0.22 eV (2.9%), which passes the limit of 5% that was set beforehand, as do its trends."], "members": [{"member": "TaH4 (X = H)", "ωB97M-V": 7.9, "PBE0-D3(BJ)": 7.89, "r²SCAN-D4": 7.88, "B2GP-PLYP-D3(BJ)": 7.83, "CCSD(T)": 7.85}, {"member": "TaMe4 (X = Me)", "note": "TaMe4 keeps 1 imaginary mode, of up to 132i cm⁻¹, which pushing the atoms that way didn't remove.", "ωB97M-V": 5.71, "PBE0-D3(BJ)": 5.59, "r²SCAN-D4": 5.52, "B2GP-PLYP-D3(BJ)": 5.6, "CCSD(T)": 5.74}, {"member": "TaCl4 (X = Cl)", "ωB97M-V": 7.26, "PBE0-D3(BJ)": 7.13, "r²SCAN-D4": 7.02, "B2GP-PLYP-D3(BJ)": 7.02, "CCSD(T)": 7.13}, {"member": "TaBr4 (X = Br)", "ωB97M-V": 7.06, "PBE0-D3(BJ)": 6.88, "r²SCAN-D4": 6.76, "B2GP-PLYP-D3(BJ)": 6.71, "CCSD(T)": 6.88}, {"member": "TaI4 (X = I)", "ωB97M-V": 6.88, "PBE0-D3(BJ)": 6.64, "r²SCAN-D4": 6.55, "B2GP-PLYP-D3(BJ)": 6.37, "CCSD(T)": 6.59}, {"member": "Ta(NH2)4 (X = NH2, amido)", "ωB97M-V": 5.03, "PBE0-D3(BJ)": 4.94, "r²SCAN-D4": 4.82, "B2GP-PLYP-D3(BJ)": 4.91, "CCSD(T)": 5.02}, {"member": "Ta(NMe2)4 (X = NMe2, dimethylamido)", "ωB97M-V": 4.42, "PBE0-D3(BJ)": 4.3, "r²SCAN-D4": 4.18, "B2GP-PLYP-D3(BJ)": 4.14}, {"member": "Ta(OH)4 (X = OH, hydroxo)", "ωB97M-V": 5.19, "PBE0-D3(BJ)": 5.18, "r²SCAN-D4": 5.2, "B2GP-PLYP-D3(BJ)": 5.09, "CCSD(T)": 5.19}, {"member": "Ta(OMe)4 (X = OMe, methoxo)", "ωB97M-V": 4.5, "PBE0-D3(BJ)": 4.46, "r²SCAN-D4": 4.51, "B2GP-PLYP-D3(BJ)": 4.31}, {"member": "Ta(OEt)4 (X = OEt, ethoxo)", "ωB97M-V": 4.31, "PBE0-D3(BJ)": 4.24, "r²SCAN-D4": 4.28, "B2GP-PLYP-D3(BJ)": 4.1}, {"member": "Ta(SH)4 (X = SH, sulfanyl)", "ωB97M-V": 6.94, "PBE0-D3(BJ)": 6.86, "r²SCAN-D4": 6.76, "B2GP-PLYP-D3(BJ)": 6.7, "CCSD(T)": 6.83}], "agreement": {"margin": 0.05, "all methods": {"on_each_member's_sign": {"agree": 11, "disagree": 0}, "on_each_pair's_order": {"agree": 53, "disagree": 1, "too_close_to_tell": 1}}, "PBE0-D3(BJ) against ωB97M-V": {"on_each_member's_sign": {"agree": 11, "disagree": 0}, "on_each_pair's_order": {"agree": 54, "disagree": 0, "too_close_to_tell": 1}, "mean_difference": -0.0991, "mean_absolute_difference_as_percent_of_the_mean_size": 1.7, "mean_absolute_difference_in_changes_between_members_as_percent_of_their_mean_size": 5.3}, "r²SCAN-D4 against ωB97M-V": {"on_each_member's_sign": {"agree": 11, "disagree": 0}, "on_each_pair's_order": {"agree": 53, "disagree": 1, "too_close_to_tell": 1}, "mean_difference": -0.156, "mean_absolute_difference_as_percent_of_the_mean_size": 2.7, "mean_absolute_difference_in_changes_between_members_as_percent_of_their_mean_size": 9.5}, "B2GP-PLYP-D3(BJ) against ωB97M-V": {"on_each_member's_sign": {"agree": 11, "disagree": 0}, "on_each_pair's_order": {"agree": 53, "disagree": 0, "too_close_to_tell": 2}, "mean_difference": -0.22, "mean_absolute_difference_as_percent_of_the_mean_size": 3.7, "mean_absolute_difference_in_changes_between_members_as_percent_of_their_mean_size": 9.4}, "CCSD(T) against ωB97M-V": {"on_each_member's_sign": {"agree": 8, "disagree": 0}, "on_each_pair's_order": {"agree": 27, "disagree": 0, "too_close_to_tell": 1}, "mean_difference": -0.0925, "mean_absolute_difference_as_percent_of_the_mean_size": 1.5, "mean_absolute_difference_in_changes_between_members_as_percent_of_their_mean_size": 10.3}}}, {"quantity": "the adiabatic electron affinity, in eV", "methods_and_checks": ["Single points in PySCF, in a triple-zeta basis with diffuse functions (quadruple zeta for CCSD(T)), on ωB97X-D3(BJ) structures, with a shared spin–orbit shift and, unless the value is vertical, zero-point energy. A member may never have been made. Each ion has the lowest form that any start reached. Other isomers weren't searched for, and may lie lower. The check that follows covers only the members that are marked as within it. On 36 measured adiabatic electron affinities of transition metals' compounds (mostly oxides and carbonyls, with only two halides), ωB97M-V is off by a mean of 0.20 eV (9.8%), which passes the limit of 12% that was set beforehand, as do its trends."], "members": [{"member": "TaH4 (X = H)", "ωB97M-V": 1.28, "PBE0-D3(BJ)": 1.29, "r²SCAN-D4": 1.37, "B2GP-PLYP-D3(BJ)": 1.18, "CCSD(T)": 1.27}, {"member": "TaMe4 (X = Me)", "note": "TaMe4 keeps 1 imaginary mode, of up to 132i cm⁻¹, which pushing the atoms that way didn't remove.", "ωB97M-V": 0.19, "PBE0-D3(BJ)": 0.14, "r²SCAN-D4": 0.13, "B2GP-PLYP-D3(BJ)": 0.1, "CCSD(T)": 0.24}, {"member": "TaCl4 (X = Cl)", "note": "The singlet of TaCl4⁻ lies too close to its triplet to be sure of its spin.", "ωB97M-V": 1.92, "PBE0-D3(BJ)": 1.79, "r²SCAN-D4": 1.7, "B2GP-PLYP-D3(BJ)": 1.74, "CCSD(T)": 1.82}, {"member": "TaBr4 (X = Br)", "ωB97M-V": 2.22, "PBE0-D3(BJ)": 2.06, "r²SCAN-D4": 1.98, "B2GP-PLYP-D3(BJ)": 1.97, "CCSD(T)": 2.11}, {"member": "TaI4 (X = I)", "ωB97M-V": 2.62, "PBE0-D3(BJ)": 2.4, "r²SCAN-D4": 2.37, "B2GP-PLYP-D3(BJ)": 2.22, "CCSD(T)": 2.41}, {"member": "Ta(NH2)4 (X = NH2, amido)", "note": "In ωB97M-V the anion lies above the neutral and a free electron, so it's at best metastable.", "ωB97M-V": -0.25, "PBE0-D3(BJ)": -0.42, "r²SCAN-D4": -0.31, "B2GP-PLYP-D3(BJ)": -0.18, "CCSD(T)": 0.01}, {"member": "Ta(NMe2)4 (X = NMe2, dimethylamido)", "note": "In ωB97M-V the anion lies above the neutral and a free electron, so it's at best metastable.", "ωB97M-V": -0.28, "PBE0-D3(BJ)": -0.5, "r²SCAN-D4": -0.31, "B2GP-PLYP-D3(BJ)": -0.32}, {"member": "Ta(OH)4 (X = OH, hydroxo)", "ωB97M-V": 0.76, "PBE0-D3(BJ)": 0.55, "r²SCAN-D4": 0.51, "B2GP-PLYP-D3(BJ)": 0.75, "CCSD(T)": 0.93}, {"member": "Ta(OMe)4 (X = OMe, methoxo)", "ωB97M-V": 0.74, "PBE0-D3(BJ)": 0.55, "r²SCAN-D4": 0.53, "B2GP-PLYP-D3(BJ)": 0.67}, {"member": "Ta(OEt)4 (X = OEt, ethoxo)", "ωB97M-V": 0.78, "PBE0-D3(BJ)": 0.57, "r²SCAN-D4": 0.58, "B2GP-PLYP-D3(BJ)": 0.71}, {"member": "Ta(SH)4 (X = SH, sulfanyl)", "note": "The triplet of Ta(SH)4⁻ lies too close to its singlet to be sure of its spin. In ωB97M-V, Ta(SH)4⁻ is a mixture of spins (⟨S²⟩ is 0.45, against 0.00 for a pure singlet), and no energy is corrected for that.", "ωB97M-V": 1.49, "PBE0-D3(BJ)": 1.38, "r²SCAN-D4": 1.3, "B2GP-PLYP-D3(BJ)": 1.33, "CCSD(T)": 1.47}], "agreement": {"margin": 0.05, "all methods": {"on_each_member's_sign": {"agree": 10, "disagree": 0, "too_close_to_tell": 1}, "on_each_pair's_order": {"agree": 50, "disagree": 1, "too_close_to_tell": 4}}, "PBE0-D3(BJ) against ωB97M-V": {"on_each_member's_sign": {"agree": 11, "disagree": 0}, "on_each_pair's_order": {"agree": 51, "disagree": 0, "too_close_to_tell": 4}, "mean_difference": -0.151, "mean_absolute_difference_as_percent_of_the_mean_size": 13.4, "mean_absolute_difference_in_changes_between_members_as_percent_of_their_mean_size": 7.3}, "r²SCAN-D4 against ωB97M-V": {"on_each_member's_sign": {"agree": 11, "disagree": 0}, "on_each_pair's_order": {"agree": 50, "disagree": 1, "too_close_to_tell": 4}, "mean_difference": -0.147, "mean_absolute_difference_as_percent_of_the_mean_size": 14.4, "mean_absolute_difference_in_changes_between_members_as_percent_of_their_mean_size": 11.0}, "B2GP-PLYP-D3(BJ) against ωB97M-V": {"on_each_member's_sign": {"agree": 11, "disagree": 0}, "on_each_pair's_order": {"agree": 51, "disagree": 0, "too_close_to_tell": 4}, "mean_difference": -0.118, "mean_absolute_difference_as_percent_of_the_mean_size": 11.5, "mean_absolute_difference_in_changes_between_members_as_percent_of_their_mean_size": 12.5}, "CCSD(T) against ωB97M-V": {"on_each_member's_sign": {"agree": 7, "disagree": 0, "too_close_to_tell": 1}, "on_each_pair's_order": {"agree": 28, "disagree": 0}, "mean_difference": 0.00375, "mean_absolute_difference_as_percent_of_the_mean_size": 8.7, "mean_absolute_difference_in_changes_between_members_as_percent_of_their_mean_size": 15.2}}}, {"quantity": "the peak of the total cross section for ionisation by electrons, in Å²", "methods_and_checks": ["The binary-encounter-Bethe (BEB) model, on PySCF's Hartree–Fock orbitals with its threshold moved to DFT's ionisation energy, or on G₀W₀'s levels from ωB97X-D3(BJ). Both have core potentials beyond Ne. On 1 measured peak cross section of a transition metal's compound, BEB on Hartree–Fock's levels is off by 0.30 Å² (2.0%), but that is too few to judge."], "members": [{"member": "TaH4 (X = H)", "BEB on Hartree–Fock's levels": 7.04, "BEB on G₀W₀'s levels": 7.71}, {"member": "TaMe4 (X = Me)", "note": "TaMe4 keeps 1 imaginary mode, of up to 132i cm⁻¹, which pushing the atoms that way didn't remove.", "BEB on Hartree–Fock's levels": 17.7, "BEB on G₀W₀'s levels": 20.1}, {"member": "TaCl4 (X = Cl)", "BEB on Hartree–Fock's levels": 15.6, "BEB on G₀W₀'s levels": 18.0}, {"member": "TaBr4 (X = Br)", "BEB on Hartree–Fock's levels": 19.0, "BEB on G₀W₀'s levels": 21.8}, {"member": "TaI4 (X = I)", "BEB on Hartree–Fock's levels": 24.3, "BEB on G₀W₀'s levels": 27.6}, {"member": "Ta(NH2)4 (X = NH2, amido)", "BEB on Hartree–Fock's levels": 15.8, "BEB on G₀W₀'s levels": 18.5}, {"member": "Ta(NMe2)4 (X = NMe2, dimethylamido)", "BEB on Hartree–Fock's levels": 36.3, "BEB on G₀W₀'s levels": 42.6}, {"member": "Ta(OH)4 (X = OH, hydroxo)", "BEB on Hartree–Fock's levels": 11.4, "BEB on G₀W₀'s levels": 13.6}, {"member": "Ta(OMe)4 (X = OMe, methoxo)", "BEB on Hartree–Fock's levels": 21.3, "BEB on G₀W₀'s levels": 25.2}, {"member": "Ta(OEt)4 (X = OEt, ethoxo)", "BEB on Hartree–Fock's levels": 31.2, "BEB on G₀W₀'s levels": 36.7}, {"member": "Ta(SH)4 (X = SH, sulfanyl)", "BEB on Hartree–Fock's levels": 19.9, "BEB on G₀W₀'s levels": 22.7}], "agreement": {"BEB on G₀W₀'s levels against BEB on Hartree–Fock's levels": {"on_each_member's_sign": {"agree": 11, "disagree": 0}, "on_each_pair's_order": {"agree": 55, "disagree": 0}, "mean_difference": 3.18, "mean_absolute_difference_as_percent_of_the_mean_size": 15.9, "mean_absolute_difference_in_changes_between_members_as_percent_of_their_mean_size": 18.0}}}, {"quantity": "the mean static electronic polarisability, in Å³", "methods_and_checks": ["ωB97M-V without its VV10 term, in PySCF, with all electrons in x2c-TZVPPall and diffuse functions. The polarisability is the electronic part alone, from the dipole in small static fields. The check that follows covers only the members that are marked as within it. On 16 measured polarisabilities (of hydrides, halides, three metallocenes and OsO4), ωB97M-V is off by a mean of 0.31 Å³ (3.6%), which passes the limit of 6% that was set beforehand, as do its trends."], "members": [{"member": "TaH4 (X = H)", "ωB97M-V": 7.52}, {"member": "TaMe4 (X = Me)", "note": "TaMe4 keeps 1 imaginary mode, of up to 132i cm⁻¹, which pushing the atoms that way didn't remove.", "ωB97M-V": 15.1}, {"member": "TaCl4 (X = Cl)", "ωB97M-V": 14.7}, {"member": "TaBr4 (X = Br)", "ωB97M-V": 19.6}, {"member": "TaI4 (X = I)", "ωB97M-V": 28.5}, {"member": "Ta(NH2)4 (X = NH2, amido)", "ωB97M-V": 12.5}, {"member": "Ta(NMe2)4 (X = NMe2, dimethylamido)", "ωB97M-V": 28.0}, {"member": "Ta(OH)4 (X = OH, hydroxo)", "ωB97M-V": 9.31}, {"member": "Ta(OMe)4 (X = OMe, methoxo)", "ωB97M-V": 17.8}, {"member": "Ta(OEt)4 (X = OEt, ethoxo)", "ωB97M-V": 24.9}, {"member": "Ta(SH)4 (X = SH, sulfanyl)", "ωB97M-V": 19.9}]}]}